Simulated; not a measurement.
{"formula": "La2Rh4PdAs3", "space_group": "P-4m2", "property": "Bader charges", "method": {"name": "r²SCAN, with Bader's analysis of the density", "program": "our DFT code", "known_error": "In our tests on over 100 crystals, our DFT code's and VASP's mean charges of an element differed by 0.01 e in the median, and by about 0.3 e at most, in perchlorates, where our DFT code's match a calculation with all the electrons."}, "notes": ["Sites are numbered by element in the order of the structure's list, and are given only where an element's atoms differ by 0.05 e or more.", "A Bader charge is not an oxidation state: in a salt it's usually smaller, and in an alloy it also counts how the atoms share the space.", "Our own script averages the atoms' charges, and gives any maximum of the density on a bond between two like atoms of a non-metal or metalloid to those atoms.", "Electrons between the atoms, as in an electride, count as an atom's unless the density has a maximum there."], "values": {"mean_charges_e": {"La": 1.6, "Rh": -0.47, "Pd": -0.34, "As": -0.32}, "charges_of_unlike_sites_e": {"Rh1": -0.34, "Rh2": -0.34, "Rh3": -0.61, "As1": -0.42, "As2": -0.27}, "mean_basin_volumes_Å3": {"La": 20.4, "Rh": 18.5, "Pd": 17.4, "As": 17.9}}, "structure": {"cell": {"a": 4.193, "c": 10.564}, "sites": [["La", "2g", 0, 0.5, 0.2631], ["Rh", "1a", 0, 0, 0], ["Rh", "1b", 0.5, 0.5, 0], ["Rh", "2g", 0, 0.5, 0.6467], ["Pd", "1c", 0.5, 0.5, 0.5], ["As", "1d", 0, 0, 0.5], ["As", "2g", 0, 0.5, 0.8706]], "relaxed_in": "r²SCAN", "starting_structure": "a calculated one from the Alexandria database"}, "ground_state": {"method": "r²SCAN", "program": "our DFT code", "energy_above_hull_meV_per_atom": 62, "magnetic_order": "none"}, "run_times": {"this_property": ["Our DFT code, r²SCAN single point with Bader charges (10 atoms, 486 k-points): 53 s on 4 vCPUs (AMD EPYC)."]}}